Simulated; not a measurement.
{"formula": "VCoGa", "space_group": "P6_3/mmc", "property": "plasma frequency and Fermi velocity", "method": {"name": "r²SCAN", "program": "The DFT code and BoltzTraP2 26.3.1", "known_error": "In our tests on 28 metals, its plasma frequencies missed the measured ones by 13% in the median and were mostly too high, most of all in the magnets Fe and FeSn, at 1.7 and 2.6 times the measured."}, "notes": ["BoltzTraP2 interpolated the bands from 240 irreducible k-points. The sums over the Fermi surface are at 300 K, without spin–orbit coupling. The plasma frequency is Drude's, unscreened. All electrons are taken to have one mean free path λ, which isn't calculated. Correlations that make electrons heavier are left out.", "These are the figures of the magnetic order that is given, and can change much with that order.", "The remaining notes are on the crystal's structure and ground state.", "r²SCAN puts the magnetic metals Cr, Fe and Co too low in energy beside many of their compounds, so one that has been made can seem unstable, most of all where that element is among its competing phases."], "caution": "The crystal's structure or ground state is in some doubt; see the notes after the results.", "structure": {"cell": {"a": 4.148, "c": 4.918}, "sites": [["V", "2a", 0, 0, 0], ["Co", "2c", "1/3", "2/3", 0.25], ["Ga", "2d", "1/3", "2/3", 0.75]], "relaxed_in": "r²SCAN", "starting_structure": "a calculated one from the Alexandria database"}, "values": {"plasma_frequency_eV": 3.44, "rms_fermi_velocity_1e5_m_per_s": 2.97, "resistivity_times_mean_free_path_1e-16_ohm_m2": 13.0, "lowest_plasma_frequency_eV": 3.38, "highest_plasma_frequency_eV": 3.55, "resistivity_times_mean_free_path_along_best_axis_1e-16_ohm_m2": 12.4, "resistivity_times_mean_free_path_along_worst_axis_1e-16_ohm_m2": 13.2}, "ground_state": {"method": "r²SCAN", "program": "dft", "energy_above_hull_meV_per_atom": 113, "magnetic_order": "antiferromagnetic", "kind_of_order_is_decided_in_this_method": false}, "notes_on_the_results": {"notes": ["The plasma frequency is 3.38 eV in the ab plane and 3.55 along c, with a root mean square of 3.44. On their own k-mesh, these sums have 0.63 states per eV and atom at the Fermi level.", "The resistivity times λ is 13.2 × 10⁻¹⁶ Ω m² in the ab plane and 12.4 along c, with a harmonic mean of 13.0.", "The remaining notes are on the crystal's structure and ground state.", "The magnetic order is undecided, since the lowest states are too close to rank with confidence. DFT often gives a metal weak moments that the real one lacks, so this one's may not be real."]}, "run_times": {"this_property": ["r²SCAN single point with band energies (6 atoms, 1,440 k-points, bands at 96 k-points, spin-polarised): 43 s on 4 vCPUs (AMD EPYC).", "r²SCAN single point with band energies, 2 runs (6 atoms, 1,440 k-points, spin-polarised): 22 s (bands at 240 k-points) and 25 s (bands at 320 k-points) on 16 vCPUs (AMD EPYC).", "BoltzTraP2, band interpolation and Boltzmann transport, 2 runs (6 atoms, 16 bands): 11 s (240 irreducible k-points) and 13 s (96 irreducible k-points) on 4 vCPUs (AMD EPYC).", "Together these used 17 vCPU-minutes."]}}